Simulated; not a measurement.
{"formula": "Zr6Zn23As", "space_group": "Fm-3m", "property": "electric field gradients and quadrupole couplings", "method": {"name": "r²SCAN", "program": "dft", "known_error": "In our tests on 74 crystals, 83 quadrupole couplings of various elements lay typically 10% from the measured ones, and within 25% four times in five, though small ones can be far off."}, "notes": ["The gradients are for atoms at rest. Vzz is the tensor's principal value of largest size. A coupling is the size of eQVzz/h, for the isotope's tabulated quadrupole moment Q (Stone, IAEA, INDC(NDS)-0833, 2021). A site's number counts its element's sites in the structure's order."], "caution": "Some of these results are doubtful; see the notes after them.", "values": {"sites": {"Zr": {"Vzz_1e21_V_per_m2": 2.53, "asymmetry": 0.0, "isotope": "91Zr", "quadrupole_coupling_size_MHz": 10.8, "highest_NQR_line_MHz": 3.23}, "Zn1": {"Vzz_1e21_V_per_m2": 0.0}, "Zn2": {"Vzz_1e21_V_per_m2": -3.77, "asymmetry": 0.53, "Vzz_axis": "along ⟨110⟩", "isotope": "67Zn", "quadrupole_coupling_size_MHz": 11.1, "highest_NQR_line_MHz": 3.18}, "Zn3": {"Vzz_1e21_V_per_m2": 0.8, "asymmetry": 0.0, "Vzz_axis": "along ⟨111⟩ (towards a neighbouring Zn)", "isotope": "67Zn", "quadrupole_coupling_size_MHz": 2.35, "highest_NQR_line_MHz": 0.704}, "Zn4": {"Vzz_1e21_V_per_m2": 1.97, "asymmetry": 0.0, "Vzz_axis": "along ⟨111⟩", "isotope": "67Zn", "quadrupole_coupling_size_MHz": 5.81, "highest_NQR_line_MHz": 1.74}, "As": {"Vzz_1e21_V_per_m2": 0.0}}}, "structure": {"cell": {"a": 12.286}, "sites": [["Zr", "24e", 0.2872, 0, 0], ["Zn", "4a", 0, 0, 0], ["Zn", "24d", 0, 0.25, 0.25], ["Zn", "32f", 0.1231, 0.1231, 0.1231], ["Zn", "32f", 0.3326, 0.3326, 0.3326], ["As", "4b", 0.5, 0.5, 0.5]], "relaxed_in": "r²SCAN", "starting_structure": "a guess, made by putting other elements into another crystal's structure, and relaxing or resizing it with learned potentials"}, "ground_state": {"method": "r²SCAN", "program": "dft", "energy_above_hull_meV_per_atom": 0, "magnetic_order": "none"}, "notes_on_the_results": {"notes": ["At Zr, a coarser mesh of k-points may change the gradient by up to a quarter, or by 0.04 × 10²¹ V/m² where it is small."]}, "run_times": {"this_property": ["r²SCAN single point with electric field gradients (30 atoms, 6×6×6 k-mesh): 19 s on 16 vCPUs (Intel Xeon).", "r²SCAN single point with electric field gradients (30 atoms, 5×5×5 k-mesh): 35 s on 4 vCPUs (Intel Xeon).", "Together these used 7.4 vCPU-minutes."]}}